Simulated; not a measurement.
{"formula": "SrGe2", "space_group": "Pnma", "property": "refractive index and optical absorption", "method": {"name": "r²SCAN by independent particles, moved to HSE06's gap, without excitons, local fields, phonons or spin–orbit coupling", "program": "dft", "known_error": "In our tests on 54 crystals with direct gaps over 1.2 eV, it missed the refractive index measured below the gap by 3% on average, while Abbe numbers were about a quarter too high, and absorption near the edge was often only half the measured."}, "notes": ["Coordinates of k are in the reciprocal axes of the conventional cell.", "The remaining notes are on the crystal's structure and ground state.", "A real form can lie above another if it is made at high pressure or temperature. DFT can also misrank two forms, as r²SCAN puts rutile above anatase, and hcp Co above bcc."], "structure": {"cell": {"a": 8.783, "b": 6.586, "c": 11.247}, "sites": [["Sr", "4c", 0.0139, 0.25, 0.1964], ["Sr", "4c", 0.3489, 0.25, 0.9063], ["Ge", "4c", 0.199, 0.25, 0.4538], ["Ge", "4c", 0.436, 0.25, 0.5892], ["Ge", "8d", 0.1966, 0.0573, 0.6485]], "relaxed_in": "r²SCAN", "starting_structure": "a calculated one from the Materials Project"}, "values": {"refractive_index_at_long_wavelengths": 3.86, "electronic_permittivity": 14.9, "refractive_index_at_589_nm": 4.76, "refractive_index_at_589_nm_by_polarisation": {"along a": 4.62, "along b": 4.59, "along c": 5.06}, "birefringence_at_long_wavelengths": 0.099, "birefringence_at_589_nm": 0.471, "abbe_number": null, "onset_of_direct_absorption_at_1_per_μm_eV": 1.13, "onset_above_band_gap_eV": 0.33, "onset_of_direct_absorption_at_10_per_μm_eV": 1.52, "direct_absorption_at_589_nm_per_μm": 34, "efficiency_of_an_ideal_solar_cell_0.5_μm_thick_by_direct_absorption_percent": 20.5}, "ground_state": {"method": "r²SCAN", "program": "dft", "energy_above_hull_meV_per_atom": 16, "magnetic_order": "none"}, "notes_on_the_results": {"notes": ["Every transition is moved up by 0.18 eV, which makes the least direct gap 1.04 eV, as in HSE06. The band gap in HSE06 is 0.80 eV, and without phonons nothing is absorbed between the two.", "The transition across r²SCAN's least direct gap, at a point near k = (0, 0.46, 0), is weak: its Kane energy 2|p|²/m is 0.21 eV, as a mean over polarisations (0.39 along a, 0.24 along b and 0.00 along c). That is summed over the 2 transitions within about 0.03 eV of the lowest. The first transition at that point whose mean Kane energy is 1 eV or more lies 0.42 eV higher.", "Some polarisation reaches 1 per μm at 1.08 eV, and at 1.17 eV all of them do, a spread of 0.09 eV. By axis, it is first reached at 1.08 eV along a, 1.16 eV along b and 1.17 eV along c.", "Up to 8 eV, the mean ε₂, smoothed, has a peak of 22 at 2.7 eV.", "Light of 589 nm lies above the direct gap, so the index there is the real part of a complex one, which we haven't tested and which can change fast with the wavelength. The mean index doesn't rise from 656 nm to 486, where it is 4.67 and 4.41, so it has no Abbe number.", "Sunlight (AM1.5G) offers 54.5 mA/cm² above the band gap of 0.80 eV, of which a film 500 nm thick on a mirror, with no reflection at its front, absorbs 43.6 by direct transitions. With only the radiative loss of a perfect absorber with that gap, a film's efficiency would be 20.5%.", "The onsets share the error of HSE06's gap. In our tests on 27 semiconductors to which it gave under 1 eV, HSE06 missed the measured gap by 0.2 eV on average.", "The remaining notes are on the crystal's structure and ground state.", "The crystal lies 16 meV per atom above another structure of this formula, a measured one (COD 7221212) in space group P-3m1.", "At its size, the gap in r²SCAN is typically 20 to 40% too narrow, by our tests, and can be under half the real one."]}, "run_times": {"this_property": ["HSE06 single point with band energies (24 atoms, 24 k-points, bands at 5 k-points): 52 s on 32 vCPUs (AMD EPYC).", "r²SCAN single point with independent-particle optics (24 atoms, 48 k-points, 156 empty bands): 16 min on 16 vCPUs (AMD EPYC).", "r²SCAN single point with independent-particle optics (24 atoms, 48 k-points, 1 k-point for the optics, 77 empty bands): 98 s on 4 vCPUs (AMD EPYC).", "Together these used 4.7 vCPU-hours."]}}